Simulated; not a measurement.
{"material": "amorphous SiO₂/largely crystalline HfO₂ with an oxide layer of 75% Ba and 25% Sr", "family": "dipole layers between amorphous silica and largely crystalline hafnia", "design": {"dopant": "Sr", "codopant": "Ba", "share": 75}, "added_cations_1e14_per_cm2": {"Ba": 5.44, "Sr": 1.81}, "method": "Learned potentials made this structure. NEP89 quenched the two films, and PET-MAD relaxed them, and then, with every mass set to 25 u, melted the middle of the stack at 5000 K, held it at 3200 K for 4.5 ps, cooled it to 1400 K in 9 ps and then to 100 K, and relaxed it. r²SCAN at 500 eV (PAW, Γ point, dipole correction) then relaxed it for up to 12 steps, towards 0.12 eV/Å. Atoms tagged 0 stayed where the potentials put them, and those tagged 2 moved as one body. The undoped stacks' and crystalline oxides' values were calculated beforehand in the DFT code, with the same PAW files. A threshold shift is the vacuum step of a blank, which is the same stack with a layer of HfO₂, less this stack's.", "check_against_measurements": "This method missed its check: for six elements, differences between mean shifts were 0.32 V off, where 0.25 was allowed and predicting no change gives 0.44. That supports a large change's direction, and not its size. The other quantities are unchecked. No measured shift was compared for Ba. Measured with Sr alone, in other stacks: the most negative of five caps of unknown dose (Kirsch et al., Applied Physics Letters, 2008), whose shifts were 0.25 to 0.6 V in size (Sivasubramani et al., VLSI Symposium 2007).", "limits": "There is no silicon channel, gate metal or fixed charge, and the layer was put at the interface by hand. The potentials have no explicit long-range electrostatics. PET-MAD's energies favour large dipoles more than r²SCAN's do, so it probably exaggerates differences between layers. The slab's free faces can set its gap. The melt's height is fixed by an assumed volume for each oxide, which the added thickness mostly repeats.", "note": "This is one small glass. Its step scatters from glass to glass by 0.6 to 1.2 V, depending on the layer, so only the mean of many is a prediction. A state's shares are as the DFT code divides it among the atoms, and another division would give other shares.", "zero_of_the_shifts": "The blank only adds HfO₂ to HfO₂, which should shift nothing, yet its vacuum step lies 0.26 ± 0.05 V from that of the stack with no layer, for an unknown cause. So the zero of these shifts is unsure by about that much, and those from the blank were mostly more negative than the measured ones.", "threshold_shift_of_all_cells_V": {"mean": -1.369, "standard_error": 0.078, "cells": 128, "mean_from_the_stack_with_no_layer": -1.104}, "r2SCAN": {"vacuum_step_hafnia_less_silica_eV": -0.197, "slab_gap_eV": 3.64, "highest_filled_state_shares": {"Si": 0.0, "O": 0.92, "Hf": 0.02, "Sr": 0.0, "Ba": 0.06}, "lowest_empty_state_shares": {"Si": 0.22, "O": 0.69, "Hf": 0.02, "Sr": 0.01, "Ba": 0.06}, "threshold_shift_V": -1.196, "largest_force_left_eV_per_angstrom": 0.106, "dopants": {"Ba": {"effective_coordination_number": 5.25, "oxygen_bond_angstrom": 2.704, "share_of_its_oxygens_on_Si": 0.48, "share_of_its_oxygens_on_Hf": 0.61}, "Sr": {"effective_coordination_number": 4.78, "oxygen_bond_angstrom": 2.426, "share_of_its_oxygens_on_Si": 0.11, "share_of_its_oxygens_on_Hf": 0.89}}, "Si_O_Si_bridges": 45, "oxygens_on_one_Si": 6, "O_O_bonds": 0}, "structure_from_the_learned_potentials": {"cell_angstrom": [10.5, 10.5, 30.0], "elements": "Si O O O O O O O O O Si Si O Si O O O O O Si O O Si Si Si O O Si O O O O O Si Si Si Si O O O Si O Si O O Si O Si O O O O O O O Si Si O O Si O Si Si O O Si O O O O O Si Hf Hf O Hf Hf O O O Hf O Hf O O O O O O O O O O O Hf Hf O O O O O O O O O O O Hf O O O Hf O Hf Hf O Hf O O Hf O Hf Hf O O Hf O O Hf O O Hf Hf O Hf O O O Hf O Hf O O Hf Sr O Ba O Ba Ba Ba Sr O O Ba O O Ba O O", "tags": "0100100000001111101000011001101000111101010101101010101100100110000111101112121222122222222111221122211212211212121112121222111221112121111212211111111111111111", "positions_angstrom": [[1.001, 0.464, 6.463], [0.597, 9.434, 10.21], [0.733, 9.462, 5.837], [10.414, 1.648, 6.122], [2.343, 9.416, 12.096], [9.079, 9.995, 8.8], [3.467, 5.588, 7.676], [7.79, 6.24, 5.475], [2.524, 7.428, 5.85], [0.857, 7.606, 7.788], [3.625, 1.691, 6.927], [9.263, 5.832, 6.058], [0.774, 2.903, 12.41], [3.548, 0.076, 11.885], [7.488, 2.263, 10.285], [10.045, 3.904, 14.624], [6.178, 7.831, 12.587], [1.061, 4.887, 8.025], [0.095, 0.194, 12.524], [0.24, 6.236, 8.418], [2.949, 3.075, 7.414], [9.174, 3.035, 8.155], [0.988, 7.881, 6.186], [7.866, 3.276, 11.507], [3.658, 2.87, 10.858], [4.939, 6.402, 5.527], [7.831, 2.153, 6.097], [0.452, 4.228, 13.371], [0.139, 6.413, 10.018], [4.55, 7.909, 7.607], [4.877, 2.205, 10.017], [6.599, 3.22, 8.155], [0.977, 0.293, 8.069], [2.572, 4.368, 8.288], [10.326, 1.706, 11.883], [10.481, 0.111, 9.308], [9.919, 6.615, 11.454], [7.466, 9.18, 10.694], [10.41, 6.859, 5.465], [5.903, 7.158, 9.989], [3.802, 6.824, 6.642], [8.853, 2.264, 12.354], [9.294, 2.764, 6.531], [8.371, 4.407, 10.334], [5.089, 1.95, 6.259], [6.929, 7.71, 11.214], [2.84, 3.926, 9.856], [7.906, 3.385, 9.132], [2.867, 1.53, 11.428], [3.947, 0.714, 8.16], [4.295, 0.012, 13.26], [9.305, 6.053, 7.682], [10.378, 1.435, 10.269], [6.349, 5.993, 7.637], [10.145, 5.354, 12.431], [5.374, 3.819, 13.325], [7.565, 9.588, 9.131], [6.233, 4.165, 5.7], [0.134, 7.912, 12.232], [6.339, 5.727, 6.03], [6.504, 0.295, 8.905], [4.998, 0.7, 9.399], [0.751, 9.356, 11.794], [2.498, 0.951, 6.015], [7.126, 8.416, 8.112], [6.422, 2.822, 6.568], [9.533, 4.225, 5.806], [8.34, 6.89, 11.35], [5.029, 5.177, 14.086], [4.239, 3.778, 12.055], [4.472, 10.17, 10.564], [5.906, 7.376, 8.342], [1.676, 2.889, 20.342], [8.772, 3.103, 20.394], [10.264, 1.98, 19.62], [8.847, 7.008, 24.106], [5.562, 8.169, 20.33], [1.843, 8.262, 22.522], [3.591, 3.874, 20.771], [1.846, 0.288, 22.716], [3.596, 9.674, 23.005], [5.345, 8.262, 22.524], [6.966, 5.427, 18.834], [0.099, 5.858, 24.529], [3.595, 3.052, 24.476], [8.846, 5.536, 22.72], [0.096, 8.298, 24.478], [5.344, 3.012, 22.52], [7.092, 3.05, 24.476], [7.095, 8.301, 24.481], [3.597, 0.611, 24.53], [3.635, 9.112, 20.792], [4.72, 1.402, 19.336], [5.124, 6.393, 19.432], [3.596, 4.423, 23.005], [0.096, 9.673, 23.008], [0.091, 0.677, 17.045], [3.56, 5.409, 16.968], [0.096, 3.05, 24.474], [7.095, 0.611, 24.535], [1.846, 3.013, 22.52], [7.075, 9.416, 20.941], [0.115, 4.154, 20.911], [3.596, 5.861, 24.532], [9.942, 9.052, 15.317], [8.845, 8.263, 22.524], [5.348, 0.287, 22.716], [0.362, 0.182, 18.93], [7.191, 6.016, 17.031], [5.345, 5.537, 22.717], [2.413, 6.466, 19.638], [7.095, 9.673, 23.01], [0.53, 6.116, 16.361], [1.847, 7.008, 24.104], [5.594, 2.756, 20.405], [10.383, 7.22, 20.285], [8.736, 9.944, 16.53], [8.845, 0.286, 22.721], [7.318, 1.805, 20.224], [5.346, 1.758, 24.104], [5.232, 9.085, 18.657], [8.846, 1.759, 24.105], [5.345, 7.008, 24.106], [7.094, 5.862, 24.53], [2.113, 1.041, 19.713], [3.641, 10.346, 18.815], [3.658, 0.182, 16.909], [0.096, 0.611, 24.53], [1.847, 1.76, 24.103], [7.503, 7.125, 19.829], [0.113, 9.68, 20.866], [1.703, 8.103, 20.416], [7.094, 4.424, 23.005], [1.79, 9.177, 18.696], [0.097, 4.424, 23.004], [7.909, 1.19, 16.055], [7.072, 4.336, 20.881], [5.508, 2.467, 14.142], [8.845, 8.513, 20.353], [1.848, 5.538, 22.713], [3.628, 5.053, 18.927], [3.592, 8.302, 24.475], [8.845, 3.012, 22.521], [2.231, 5.837, 15.54], [0.204, 5.597, 18.67], [9.119, 9.5, 18.584], [8.773, 6.736, 15.004], [5.485, 3.927, 18.704], [5.429, 2.084, 16.65], [3.832, 6.707, 12.487], [1.87, 9.905, 15.235], [9.527, 2.826, 16.642], [2.924, 7.515, 14.912], [7.237, 8.936, 15.714], [6.776, 0.098, 13.6], [6.813, 3.984, 12.454], [1.942, 3.86, 18.666], [5.223, 7.649, 16.418], [1.874, 4.91, 13.761], [8.639, 4.19, 18.683]]}, "structure_after_r2SCAN": {"cell_angstrom": [10.5, 10.5, 30.0], "elements": "Si O O O O O O O O O Si Si O Si O O O O O Si O O Si Si Si O O Si O O O O O Si Si Si Si O O O Si O Si O O Si O Si O O O O O O O Si Si O O Si O Si Si O O Si O O O O O Si Hf Hf O Hf Hf O O O Hf O Hf O O O O O O O O O O O Hf Hf O O O O O O O O O O O Hf O O O Hf O Hf Hf O Hf O O Hf O Hf Hf O O Hf O O Hf O O Hf Hf O Hf O O O Hf O Hf O O Hf Sr O Ba O Ba Ba Ba Sr O O Ba O O Ba O O", "tags": "0100100000001111101000011001101000111101010101101010101100100110000111101112121222122222222111221122211212211212121112121222111221112121111212211111111111111111", "positions_angstrom": [[1.001, 0.464, 6.463], [0.641, 9.503, 10.242], [0.733, 9.462, 5.837], [10.414, 1.648, 6.122], [2.352, 9.476, 12.152], [9.079, 9.995, 8.8], [3.467, 5.588, 7.676], [7.79, 6.24, 5.475], [2.524, 7.428, 5.85], [0.857, 7.606, 7.788], [3.625, 1.691, 6.927], [9.263, 5.832, 6.058], [0.878, 3.008, 12.19], [3.601, 0.08, 11.878], [7.47, 2.32, 10.33], [10.323, 3.929, 14.481], [6.197, 7.798, 12.574], [1.061, 4.887, 8.025], [0.084, 0.315, 12.487], [0.24, 6.236, 8.418], [2.949, 3.075, 7.414], [9.174, 3.035, 8.155], [0.988, 7.881, 6.186], [7.887, 3.392, 11.502], [3.687, 2.862, 10.828], [4.939, 6.402, 5.527], [7.831, 2.153, 6.097], [0.668, 4.309, 13.21], [0.185, 6.469, 10.004], [4.55, 7.909, 7.607], [4.89, 2.19, 9.977], [6.599, 3.22, 8.155], [0.977, 0.293, 8.069], [2.572, 4.368, 8.288], [10.357, 1.818, 11.812], [10.48, 0.126, 9.311], [9.952, 6.691, 11.431], [7.455, 9.188, 10.694], [10.41, 6.859, 5.465], [5.908, 7.154, 9.984], [3.802, 6.824, 6.642], [8.925, 2.431, 12.329], [9.294, 2.764, 6.531], [8.375, 4.464, 10.275], [5.089, 1.95, 6.259], [6.954, 7.704, 11.207], [2.863, 3.933, 9.846], [7.906, 3.385, 9.132], [2.916, 1.527, 11.424], [3.947, 0.714, 8.16], [4.424, 0.001, 13.202], [9.305, 6.053, 7.682], [10.346, 1.484, 10.208], [6.349, 5.993, 7.637], [10.234, 5.438, 12.386], [5.421, 3.79, 13.268], [7.565, 9.588, 9.131], [6.233, 4.165, 5.7], [0.104, 8.006, 12.22], [6.339, 5.727, 6.03], [6.504, 0.295, 8.905], [4.996, 0.683, 9.39], [0.758, 9.45, 11.84], [2.498, 0.951, 6.015], [7.126, 8.416, 8.112], [6.422, 2.822, 6.568], [9.533, 4.225, 5.806], [8.372, 6.911, 11.28], [4.867, 5.04, 14.108], [4.327, 3.756, 11.989], [4.455, 10.134, 10.526], [5.906, 7.376, 8.342], [2.384, 2.816, 20.2], [9.48, 3.066, 20.244], [10.961, 1.921, 19.494], [9.554, 6.945, 23.944], [6.264, 8.126, 20.173], [2.55, 8.199, 22.36], [4.294, 3.813, 20.632], [2.553, 0.225, 22.554], [4.303, 9.611, 22.843], [6.053, 8.199, 22.362], [7.654, 5.384, 18.695], [0.806, 5.795, 24.368], [4.303, 2.988, 24.315], [9.553, 5.473, 22.558], [0.803, 8.235, 24.316], [6.051, 2.949, 22.358], [7.799, 2.987, 24.314], [7.802, 8.238, 24.319], [4.304, 0.548, 24.368], [4.339, 9.089, 20.626], [5.421, 1.347, 19.184], [5.837, 6.322, 19.353], [4.303, 4.36, 22.843], [0.803, 9.61, 22.846], [0.705, 0.685, 16.886], [4.256, 5.373, 16.863], [0.804, 2.987, 24.313], [7.802, 0.548, 24.373], [2.553, 2.95, 22.358], [7.776, 9.366, 20.778], [0.826, 4.104, 20.748], [4.304, 5.798, 24.371], [10.589, 9.018, 15.226], [9.552, 8.2, 22.362], [6.055, 0.224, 22.554], [1.036, 0.146, 18.757], [7.777, 5.917, 16.859], [6.052, 5.474, 22.555], [3.125, 6.446, 19.496], [7.802, 9.61, 22.848], [1.272, 5.773, 16.224], [2.554, 6.945, 23.942], [6.298, 2.7, 20.258], [11.092, 7.2, 20.106], [9.348, 9.951, 16.374], [9.552, 0.223, 22.559], [8.024, 1.772, 20.049], [6.054, 1.695, 23.942], [5.895, 8.985, 18.477], [9.553, 1.696, 23.943], [6.052, 6.945, 23.944], [7.801, 5.798, 24.368], [2.804, 0.993, 19.502], [4.346, 10.295, 18.647], [4.406, 0.153, 16.743], [0.804, 0.548, 24.369], [2.554, 1.697, 23.942], [8.215, 7.107, 19.608], [0.81, 9.652, 20.685], [2.403, 8.085, 20.244], [7.802, 4.361, 22.843], [2.482, 9.143, 18.494], [0.804, 4.361, 22.843], [8.482, 1.184, 15.887], [7.778, 4.29, 20.721], [5.719, 2.431, 14.025], [9.544, 8.478, 20.18], [2.556, 5.475, 22.552], [4.328, 5.016, 18.811], [4.299, 8.238, 24.314], [9.552, 2.949, 22.36], [2.982, 5.637, 15.322], [0.951, 5.516, 18.556], [9.782, 9.467, 18.401], [9.561, 6.67, 15.057], [6.18, 3.879, 18.572], [6.051, 2.152, 16.567], [3.877, 6.748, 12.277], [2.503, 9.843, 15.218], [10.133, 2.829, 16.515], [3.422, 7.418, 14.775], [7.855, 8.926, 15.551], [6.981, 0.037, 13.623], [6.845, 4.155, 12.431], [2.673, 3.788, 18.536], [5.844, 7.575, 16.236], [2.096, 5.001, 13.494], [9.342, 4.168, 18.534]]}, "run_times": ["melt and quench of 2 cells with the learned potential PET-MAD, 64 runs (160 atoms): 3,698 to 8,943 s each on 4 vCPUs (AMD EPYC, Intel Xeon).", "r²SCAN relaxation, 128 runs (160 atoms): 133 to 767 s each on 16 vCPUs (AMD EPYC, Intel Xeon).", "HSE06 single point, 4 runs (160 atoms): 456 to 1,087 s each on 16 vCPUs (AMD EPYC, Intel Xeon)."]}